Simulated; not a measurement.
{"formula": "K3Tl(SeO3)2", "space_group": "P-3", "property": "effective masses", "method": {"name": "r²SCAN without spin–orbit coupling or phonons, as the bare bands' conductivity masses, averaged over each edge's carriers at 300 K", "program": "The DFT code and BoltzTraP2 26.3.1", "known_error": "Without spin–orbit coupling, masses in compounds of Tl, Pb, Bi, Po or At can be far off, and in our tests on two lead chalcogenides were about four times the measured ones or more."}, "notes": ["A carrier's mass is the harmonic mean over directions.", "The distance to the next band is the least at one k-point, among the states within 0.1 eV of the edge.", "Spin–orbit coupling on its heavy atoms can change the masses markedly.", "The remaining notes are on the crystal's structure and ground state.", "The gap in r²SCAN is typically 20 to 30% too narrow, by our tests.", "With spin–orbit coupling a gap in r²SCAN is usually too narrow, so it needn't be nearer the real one than the gap without."], "structure": {"cell": {"a": 6.2, "c": 6.997}, "sites": [["K", "1a", 0, 0, 0], ["K", "2d", "1/3", "2/3", 0.3663], ["Tl", "1b", 0, 0, 0.5], ["Se", "2d", "1/3", "2/3", 0.8471], ["O", "6g", 0.1207, 0.3943, 0.7427]], "relaxed_in": "r²SCAN", "starting_structure": "a calculated one, made by putting other elements into a structure from the Materials Project or the Crystallography Open Database and relaxing it with the learned potential PET-OMat"}, "values": {"electron_mass_mₑ": 1.2, "electron_masses_by_direction_mₑ": {"in the ab plane": 1.2, "along c": 1.2}, "electron_density_of_states_mass_mₑ": 2.9, "effective_density_of_conduction_states_at_300_K_per_cm3": 1.3e+20, "conduction_bottom_at": "A", "distance_to_the_next_conduction_band_eV": 0.0, "hole_mass_mₑ": 0.93, "hole_masses_by_direction_mₑ": {"in the ab plane": 0.72, "along c": 2.2}, "hole_density_of_states_mass_mₑ": 1.0, "effective_density_of_valence_states_at_300_K_per_cm3": 2.5e+19, "valence_top_at": "Γ", "distance_to_the_next_valence_band_eV": 0.95}, "ground_state": {"method": "r²SCAN", "program": "dft", "energy_above_hull_meV_per_atom": 19, "magnetic_order": "none"}, "notes_on_the_results": {"notes": ["Two bands meet at the conduction bottom, to within 5 meV."]}, "run_times": {"this_property": ["r²SCAN single point with band energies (12 atoms, 4×4×4 k-mesh, bands at 52 k-points): 8 s on 4 vCPUs (AMD EPYC).", "r²SCAN single point with band energies, 4 runs (12 atoms, 4×4×4 k-mesh): from 9 s (bands at 296 k-points) to 15 s (bands at 320 k-points) on 16 vCPUs (Intel Xeon), summing to 46 s.", "BoltzTraP2, band interpolation and Boltzmann transport (12 atoms, 3 bands, 576 irreducible k-points): 5 s on 4 vCPUs (AMD EPYC).", "Together these used 13 vCPU-minutes."]}}